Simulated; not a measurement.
{"formula": "Rb2Li14Pb3O14", "space_group": "Immm", "property": "point defect", "of": {"defect": "Pb on Li's site", "site": ["Li", "16o", 0.2273, 0.344, 0.1345]}, "method": {"name": "r²SCAN supercell at one k-point, searched from several starting structures in PBEsol, relaxed in VASP, given its energies by single points in our DFT code, corrected for its size, and set against HSE06's band edges", "program": "VASP 6.6.1 for the supercells' structures, with our DFT code for their energies, our DFT code for the band edges and the permittivity, and pydefect 0.10.1 for the correction", "known_error": "This sort of defect wasn't checked systematically, but donors' levels deeper than 0.1 eV were 0.4 eV from measured ones on average, and anion vacancies' 0.6 eV; formation energies were 0.5 eV off for Schottky and Frenkel pairs, nearly all in halides, and a like calculation of neutral oxygen vacancies was 0.8 eV off. All those tests but the oxygen vacancies' had VASP's energies for the supercells, and not our DFT code's. The cells weren't relaxed again in our DFT code, which would usually change the energies only slightly. A capture's relaxation and emission peak are more sensitive to that."}, "notes": ["The remaining notes are on the crystal's structure and ground state.", "The gap in r²SCAN is typically 20 to 30% too narrow, by our tests."], "caution": "Some of these results are doubtful; see the notes after them.", "structure": {"cell": {"a": 7.27, "b": 7.958, "c": 12.837}, "sites": [["Rb", "4e", 0.2671, 0, 0], ["Li", "4g", 0, 0.3421, 0], ["Li", "8l", 0, 0.3547, 0.2688], ["Li", "16o", 0.2273, 0.344, 0.1345], ["Pb", "2c", 0.5, 0.5, 0], ["Pb", "4i", 0, 0, 0.228], ["O", "4f", 0.2048, 0.5, 0], ["O", "8l", 0, 0.187, 0.3728], ["O", "8l", 0, 0.2184, 0.1289], ["O", "8m", 0.2915, 0, 0.2497]], "relaxed_in": "r²SCAN", "starting_structure": "a calculated one from the Materials Project"}, "values": {"host_band_gap_eV": 3.42, "stable_charges": [3, 1], "further_charges_may_be_stable": true, "transition_levels": [{"charges": "+3/+1", "above_valence_band_eV": 1.37, "below_conduction_band_eV": 2.06}], "formation_energy_with_fermi_level_at_valence_band_top_eV": {"+3": -2.74, "+2": -1.31, "+1": -0.01}, "formation_energy_with_fermi_level_in_mid_gap_eV": 1.71, "growth_for_these_energies": {"favours_the_defect": "most", "chemical_potentials_from_elements_at_0_K_eV": {"Pb": -1.06, "Li": -2.25}, "in_equilibrium_with": ["solid Li₂O from the Materials Project", "solid PbO from the Materials Project", "solid Rb₂Pb₂O₃ from the Materials Project"]}, "opposite_growth": {"chemical_potentials_from_elements_at_0_K_eV": {"Pb": -1.98, "Li": -2.42}, "in_equilibrium_with": ["O₂ gas at 1000 K and 1 bar", "solid Rb₂Li₂PbO₄ from Alexandria", "solid Li₂O from the Materials Project"], "adds_to_formation_energy_eV": 0.75}, "capture_of_a_carrier": {"charge_before": 3, "captures": "electron", "zero_phonon_line_eV": 2.0, "relaxation_energy_eV": 1.06, "mean_phonon_energy_meV": 43, "huang_rhys_factor": 24.5, "classical_barrier_to_nonradiative_capture_eV": 0.21, "emission_peak_if_radiative_eV": 0.94, "emission_width_at_300_K_eV": 0.61}}, "ground_state": {"method": "r²SCAN", "program": "our DFT code", "energy_above_hull_meV_per_atom": 0, "magnetic_order": "none"}, "notes_on_the_results": {"notes": ["Charges from +3 to +1 were calculated, in a supercell of 132 atoms whose images lie 10.8 Å apart. There, at one mean-value k-point, away from Γ, VASP relaxed 13 defect structures with PBEsol, and then, with r²SCAN, the best at each charge that the defect held. A relaxation stops, often at its first step in the second functional, once it is predicted to gain under 4 meV more in the first or 8 meV in the second, and that gain is counted. One that runs out of steps may have up to 50 meV left. The size correction (after Kumagai and Oba) uses a static permittivity of 8.5 to 14.4 by axis. Of three sites it is on the one that is lowest at a charge of +3, by 0.19 and 1.05 eV in PBEsol. Its other charges were started only there, and on another site its levels may differ.", "Aligned by the mean electrostatic potential, HSE06's valence-band top lies 0.65 eV below r²SCAN's, and its conduction-band bottom 0.22 eV above r²SCAN's, whose gap is 2.55 eV with the supercell's settings. These values leave out spin–orbit coupling, which widens the ground state's gap by 0.02 eV. Unless it is said below, a deep level stays put while those edges move, so its depth changes by that edge's shift.", "The formation energies and levels are from single points in our DFT code with r²SCAN, at the same k-point, on the structures that VASP relaxed: the perfect cell's and the defect's at charges of +3, +2 and +1. The elements' energies are our DFT code's too, as the chemical potentials are. The structures, the spins, the orbitals that decide which states count, the band masses and the relaxation that follows a capture are VASP's. So are r²SCAN's own gap and band edges above, and the energy by which the perfect crystal traps a carrier, which therefore compares only roughly with the energies here.", "The level (+3/+1) takes more than one electron at once, but there the charge +2 lies 0.06 eV higher, so near that a negative U isn't shown. It isn't known whether the defect can turn negative.", "At a charge of +3, it has 5 O at 2.08 to 2.23 Å, where Li had 4 O at 1.93 to 2.13 Å, and lies 0.4 Å off the site. At a charge of +1, it has 5 O at 2.29 to 2.54 Å and 2 Li at 2.60 to 2.79 Å, where Li had 4 O at 1.93 to 2.13 Å and 2 Li at 2.39 to 2.82 Å, and lies 0.8 Å off the site, and one Rb atom has moved 0.7 Å away from the defect's site.", "At a charge of +3 the defect can capture an electron from the conduction-band bottom, which frees 2.00 eV. The atoms then move, by 6.1 amu^½ Å in mass-weighted distance, and give 1.06 eV to phonons, so the emission peaks at 0.94 eV. Of that relaxation, 0.32 eV is the correction for the cell's size, mostly for the ions' polarisation beyond it. The motion and its forces are only those within the cell. By the forces that set off that motion, the phonons' mean energy is 43 meV, and so the Huang–Rhys factor is 25. That makes the band 0.50 eV wide at half its height in the cold, and 0.61 eV at 300 K. The two states' parabolas cross 0.21 eV up, which is the classical barrier to capture without light. Any error in HSE06's gap passes into these energies. This capture is at the level (+3/+2), 1.43 eV above the valence-band top and 2.00 eV below the conduction-band bottom. That isn't among the levels above, since the state at a charge of +2 misses being stable by 0.06 eV where it comes nearest. In that state, with one unpaired electron and 77% of the atoms' spin on three O and one Pb, it has 5 O at 2.18 to 2.44 Å, where Li had 4 O at 1.93 to 2.13 Å, and lies 0.5 Å off the site. Stiff modes rule the phonons' mean energy, so the Huang–Rhys factor is a lower bound. The electron is taken from its band's edge, though by this method it first traps itself in this crystal, by 0.41 eV, which would lower the zero-phonon line by as much. In our tests in GaN, this method's emission peaks were 0.15 to 0.9 eV too low.", "At a charge of +3 at least one starting structure didn't settle, or rearranged the whole cell, and is left out.", "These further numbers aren't settled. With a calculated band mass of 0.58 free-electron masses, a hydrogen-like model would bind the electron at a charge of 0 by roughly 0.068 eV.", "No charge more negative than +1 was calculated. The defect may rearrange again to take more carriers, so which of those are stable isn't known.", "These numbers aren't settled, and are only for information. With the Fermi level at the valence-band top, the formation energy came out at 3.35 eV or less at a charge of 0. A bound isn't a run's energy, but that of the next charge with a weakly bound carrier added.", "O₂ is taken as no richer than at 1000 K and 1 bar, and all else is at 0 K. With the Fermi level less than 0.91 eV above the valence-band top its energy is below zero, so it would form until it had pushed the Fermi level back.", "The size correction reaches 2.0 eV, so the energy at a charge of +3 is less sure. Only the nearest neighbours are listed, so longer bonds may be left out. In such a compound of Pb, HSE06's gap may be too wide as well as too narrow, and the levels' depths err with it. The edges' error also passes into the formation energies of charged states, and of those with a shallow or localised carrier."]}, "run_times": {"this_property": ["Our DFT code, r²SCAN single point (33 atoms, 32 k-points): 19 s on 4 vCPUs (AMD EPYC).", "Our DFT code, HSE06 single point with band energies (33 atoms, 32 k-points, bands at 2 k-points): 2.3 min on 16 vCPUs (AMD EPYC).", "Our DFT code, r²SCAN single point with band energies (33 atoms, 4×4×4 k-mesh, bands at 4 k-points): 7 s on 16 vCPUs (AMD EPYC).", "Our DFT code, r²SCAN DFPT Γ-point phonons, permittivity and Born charges with their ground state (33 atoms, 48 k-points, further k-points of its own for the field's response): 89 s on 16 vCPUs (AMD EPYC).", "pydefect, finite-size charge corrections, 17 runs: 2 to 3 s each on 4 vCPUs (AMD EPYC), summing to 40 s.", "Our DFT code, r²SCAN single point, 4 runs (132 atoms, 1 k-point): from 34 s to 1.8 min (spin-polarised, charged cell) on 4 vCPUs (Intel Xeon), summing to 4.3 min.", "Its runs, timed or not, include those on the perfect crystal, and any on an element, but not those behind its hull of competing phases."]}}